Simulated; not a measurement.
{"subject": "ZnTe with Ga on 6.25% of the Zn sites (1.1×10²¹ cm⁻³)", "series": ["Dopants on 6.25% of the Zn sites of ZnTe (1.1×10²¹ cm⁻³)", "Ga on Zn in ZnTe"], "host": {"name": "ZnTe", "space_group": "F-43m", "conventional_vectors_ang": {"a": [6.081, 0.0, 0.0], "b": [0.0, 6.081, 0.0], "c": [0.0, 0.0, 6.081]}, "about": "Its lattice was relaxed beforehand in our DFT code, with r²SCAN+rVV10.", "conduction_edge_at": "Γ", "valence_edge_at": "Γ"}, "cell": {"about": "One neutral dopant in a periodic cell with the undoped lattice, so the dopants form an ordered array, all of them substitutional, with no pairs, clusters or compensating defects. It doesn't show whether so much can be dissolved, or how much of it would be active in a real sample. In particular, one neutral dopant can't form a negative DX centre by taking another's electron.", "formula": "Zn15Te16Ga", "nearest_dopants_apart_ang": 10.5, "vectors_ang": [[-6.081, 6.081, 6.081], [6.081, -6.081, 6.081], [6.081, 6.081, -6.081]]}, "structure": {"method": "r²SCAN in VASP 6.6.1 (our patched build), on a k-mesh of 3×3×3, through Γ, with our own optimiser. PBEsol first relaxed 6 starts with no symmetry in a cell of 64 atoms: the dopant on its site, with its neighbours moved out or in, with a bond broken in either of two ways, and shaken. r²SCAN then relaxed the lowest few there, each with the symmetry that it nearly had, and the best once more with no symmetry and a bond stretched. The lowest, and up to three others that might be lower at this concentration, were then relaxed in this cell. A form with less symmetry is taken only if it's lower by about 0.03 eV. In r²SCAN, a dopant whose valence differs from the replaced atom's began with a moment, and unless one is given lost it, or was lower without it. A hybrid's own relaxation, which wasn't run, might trap a carrier that this leaves free.", "site": "Zn site, beside 4 Te", "point_group": "-43m", "keeps_the_site's_symmetry": true, "dopant's_move_ang": 0.0, "bonds_ang": ["Te 2.758", "Te 2.758", "Te 2.758", "Te 2.758"], "moment_bohr_magnetons": 0.92, "the_replaced_atom's_bonds_ang": ["Te 2.633", "Te 2.633", "Te 2.633", "Te 2.633"], "atoms_near_the_dopant_ang": ["Ga 0.000 0.000 0.000", "Te 1.592 -1.592 -1.592", "Te -1.592 1.592 -1.592", "Te -1.592 -1.592 1.592", "Te 1.592 1.592 1.592"]}, "lattice_strain": {"method": "r²SCAN in VASP 6.6.1 (our patched build): the doped cell's stress, less the undoped cell's and corrected for the plane waves' cutoff and the forces left on its atoms, over the host's stiffness. This is the strain that would free the cell, to first order, averaged over the dopant's orientations. It includes the free carriers' own effect. The bands below are at the undoped lattice, and the gap's further change is the undoped host's under this strain, in r²SCAN.", "known_error": "Against measured lattices, for 17 dopants in Si, Ge, diamond, GaAs, GaSb and two oxides, the median error in the strain over the dopants' density was 0.25 Å³, or 9%, with every sign right, which passed our check. In those oxides, Nb's in SrTiO₃ was 1% too large, and Sn's in In₂O₃ 37% too small. It has no layered host.", "mean_linear_strain_percent": 0.416, "linear_strain_over_the_dopants'_density_ang3": 3.74, "gap's_further_change_eV": -0.064}, "bands": {"method": "Each method is a self-consistent run in VASP 6.6.1 (our patched build) on the structure above, with a Gaussian smearing of 0.08 eV and no spin–orbit coupling. Our own script unfolds its orbitals by projecting them on the host's Bloch states. A doped cell's band edge is where most of the weight of the host's edge state has gone, so the dopant's own states may lie in the gap beyond it. Where the dopant splits degenerate states, an edge or valley is the mean of those that fold onto one k-point of the cell. Changes are from the same cell with no dopant, and an edge's own shift is against the mean potential at the cores of the host's atoms beyond the dopant's neighbours. A share on an atom is that of the weight within all the atoms' spheres. Carriers count as free where over half of their orbital (or 35%, if that gives a whole number of them) lies on the host's few states nearest the edge, or nearly all on its nearest dozen, and the edge itself holds some. Two filled orbitals that share one such state evenly count as one. The plane waves reach 430 eV, with the PAW files Ga_d_GW, Te_GW and Zn_GW. Levels are from the doped cell's valence edge, and their ranges are over the k-points that were run. The dopant's own are the states with over a quarter of their weight on it, within the energies that were looked at. For these levels, an edge that isn't well defined is taken as the undoped cell's, aligned by the potential at the cores, or, in a cell with no free carriers or partly filled band, as its lowest empty level, if that is higher.", "known_error": "Which of a dopant's carriers are bound, and its own levels, weren't checked against measurements, and one dopant in a cell can't be a mixture of charge states. Mo on 6.25% of In₂O₃'s In sites has no free electrons here in HSE06, though measured Mo-doped films have 2 to 5×10²⁰ cm⁻³. In our tests on F in ZnO and Al in Si, a cutoff of 620 eV with finer grids moved the meta-GGAs' change of gap, Fermi level and mass by at most 1%. For Al in 54 atoms of Si, a finer k-mesh moved HSE06's by 3%, 1% and under 1%. The array's shape matters. For 147 dopants in two shapes of cell, scaled to one concentration, r²SCAN's change of gap differed by a median of 0.012 eV (28% of it), and for one in ten by over 0.04 eV, or more than its own size.", "HSE06, a screened hybrid": {"k_mesh": "2×2×2, shifted off Γ", "spin": "It was started with a moment, and the array's moments are all parallel. An edge's level is the two spins' mean.", "outcome": "The dopant mixes so strongly with the host's conduction band that its electrons are neither clearly free nor clearly bound, so they are given no number, Fermi level or mass.", "moment_bohr_magnetons": {"in_the_dopant's_sphere": 0.26, "in_its_neighbours'": 0.4}, "undoped_gap_eV": 2.283, "conduction_edge": {"note": "It isn't well defined, since the dopant spreads its weight over levels that lie well apart.", "split_in_the_majority_spin_between": [{"shift_eV": -0.842, "weight_percent": 36}, {"shift_eV": 0.194, "weight_percent": 60}]}, "valence_edge": {"shift_eV": -0.021, "weight_kept_percent": 99, "on_the_dopant_percent": 0.5, "minority_spin_over_majority_eV": 0.029}, "gap_between_the_cell's_filled_and_empty_bands_at_the_k_points_run_eV": 0.193, "next_valleys": [{"band": "conduction", "at": "L", "from_the_edge_when_undoped_eV": 0.398, "change_eV": null}], "impurity_bands_in_the_gap": [{"spin": "majority", "range_at_its_few_k_points_eV": [1.39, 1.8], "on_the_dopant_percent": 31, "on_its_neighbours_percent": 51, "can_hold_electrons": 1}], "dopant's_own_levels": [{"shell": "s", "spin": "majority", "range_at_its_few_k_points_eV": [1.59, 1.8], "on_the_dopant_percent": 31}, {"shell": "s", "spin": "minority", "range_at_its_few_k_points_eV": [2.26, 2.48], "on_the_dopant_percent": 32}], "energies_looked_at_eV": [-1.0, 5.4], "notes": ["Its k-mesh is too coarse to give a wide band's mean level or filling, and may part one such band into several entries."]}, "r²SCAN, a meta-GGA": {"k_mesh": "6×6×6, shifted off Γ", "spin": "It was started with a moment, and the array's moments are all parallel. An edge's level is the two spins' mean.", "outcome": "The dopant mixes so strongly with the host's conduction band that its electrons are neither clearly free nor clearly bound, so they are given no number, Fermi level or mass.", "moment_bohr_magnetons": {"cell": 0.91, "in_the_dopant's_sphere": 0.23, "in_its_neighbours'": 0.37}, "undoped_gap_eV": 1.86, "conduction_edge": {"note": "It isn't well defined, since the dopant spreads its weight over levels that lie well apart.", "split_in_the_majority_spin_between": [{"shift_eV": -0.589, "weight_percent": 44}, {"shift_eV": 0.197, "weight_percent": 53}]}, "valence_edge": {"shift_eV": -0.023, "weight_kept_percent": 99, "on_the_dopant_percent": 0.5, "minority_spin_over_majority_eV": 0.02}, "gap_between_the_cell's_filled_and_empty_bands_at_the_k_points_run_eV": -0.119, "next_valleys": [{"band": "conduction", "at": "L", "from_the_edge_when_undoped_eV": 0.355, "change_eV": null}], "impurity_bands_in_the_gap": [{"spin": "majority", "mean_eV": 1.59, "range_eV": [1.23, 1.68], "filled_percent": 96, "on_the_dopant_percent": 30, "on_its_neighbours_percent": 49, "can_hold_electrons": 1}], "dopant's_own_levels": [{"shell": "s", "lies": "in the gap", "spin": "majority", "mean_eV": 1.59, "range_eV": [1.33, 1.68], "filled_percent": 96, "on_the_dopant_percent": 30}, {"shell": "s", "lies": "in the conduction band", "spin": "minority", "mean_eV": 1.96, "range_eV": [1.67, 2.06], "filled_percent": 3, "on_the_dopant_percent": 30}], "energies_looked_at_eV": [-1.0, 4.9], "notes": ["The cell's own gap is negative, as its filled and empty bands overlap."]}, "TASK, a meta-GGA made for band gaps": {"k_mesh": "6×6×6, shifted off Γ", "spin": "It was started with a moment, and the array's moments are all parallel. An edge's level is the two spins' mean.", "outcome": "It gives no free carriers.", "moment_bohr_magnetons": {"in_the_dopant's_sphere": 0.32, "in_its_neighbours'": 0.38}, "undoped_gap_eV": 2.618, "conduction_edge": {"note": "It isn't well defined, since the dopant spreads its weight over levels that lie well apart.", "split_in_the_minority_spin_between": [{"shift_eV": -0.435, "weight_percent": 49}, {"shift_eV": 0.214, "weight_percent": 47}]}, "valence_edge": {"shift_eV": -0.016, "weight_kept_percent": 99, "on_the_dopant_percent": 0.5, "minority_spin_over_majority_eV": 0.027}, "gap_between_the_cell's_filled_and_empty_bands_at_the_k_points_run_eV": 0.222, "next_valleys": [{"band": "conduction", "at": "L", "from_the_edge_when_undoped_eV": 0.263, "change_eV": null}], "impurity_bands_in_the_gap": [{"spin": "majority", "mean_eV": 1.83, "range_eV": [1.52, 1.9], "filled_percent": 100, "on_the_dopant_percent": 31, "on_its_neighbours_percent": 51, "can_hold_electrons": 1}, {"spin": "minority", "mean_eV": 2.47, "range_eV": [2.12, 2.56], "filled_percent": 0, "on_the_dopant_percent": 34, "on_its_neighbours_percent": 46, "can_hold_electrons": 1}], "dopant's_own_levels": [{"shell": "s", "lies": "in the gap", "spin": "majority", "mean_eV": 1.83, "range_eV": [1.61, 1.9], "filled_percent": 100, "on_the_dopant_percent": 31}, {"shell": "s", "lies": "in the gap", "spin": "minority", "mean_eV": 2.47, "range_eV": [2.21, 2.56], "filled_percent": 0, "on_the_dopant_percent": 34}], "energies_looked_at_eV": [-1.1, 5.8]}, "LAK, a meta-GGA made for gaps and bonding": {"k_mesh": "6×6×6, shifted off Γ", "spin": "It was started with a moment, and the array's moments are all parallel. An edge's level is the two spins' mean.", "outcome": "The dopant mixes so strongly with the host's conduction band that its electrons are neither clearly free nor clearly bound, so they are given no number, Fermi level or mass.", "moment_bohr_magnetons": {"in_the_dopant's_sphere": 0.27, "in_its_neighbours'": 0.39}, "undoped_gap_eV": 2.134, "conduction_edge": {"note": "It isn't well defined, since the dopant spreads its weight over levels that lie well apart.", "split_in_the_majority_spin_between": [{"shift_eV": -0.785, "weight_percent": 34}, {"shift_eV": 0.133, "weight_percent": 62}]}, "valence_edge": {"shift_eV": -0.019, "weight_kept_percent": 99, "on_the_dopant_percent": 0.6, "minority_spin_over_majority_eV": 0.023}, "gap_between_the_cell's_filled_and_empty_bands_at_the_k_points_run_eV": 0.109, "next_valleys": [{"band": "conduction", "at": "L", "from_the_edge_when_undoped_eV": 0.256, "change_eV": null}], "impurity_bands_in_the_gap": [{"spin": "majority", "mean_eV": 1.62, "range_eV": [1.28, 1.7], "filled_percent": 100, "on_the_dopant_percent": 30, "on_its_neighbours_percent": 50, "can_hold_electrons": 1}], "dopant's_own_levels": [{"shell": "s", "lies": "in the gap", "spin": "majority", "mean_eV": 1.62, "range_eV": [1.38, 1.7], "filled_percent": 100, "on_the_dopant_percent": 30}, {"shell": "s", "lies": "in the conduction band", "spin": "minority", "mean_eV": 2.22, "range_eV": [1.92, 2.32], "filled_percent": 0, "on_the_dopant_percent": 31}], "energies_looked_at_eV": [-1.0, 5.0]}}, "run_times": ["PBEsol relaxation of a doped cell in VASP, 6 runs (64 atoms): 245 to 595 s each on 16 vCPUs (AMD EPYC, Intel Xeon).", "r²SCAN relaxation of a doped cell in VASP, 2 runs (64 atoms): 1,531 to 10,619 s each on 32 vCPUs (AMD EPYC).", "r²SCAN relaxation of a doped cell in VASP (32 atoms): 760 s on 16 vCPUs (Intel Xeon).", "r²SCAN stress of the doped cell in VASP (32 atoms): 1,934 s on 32 vCPUs (AMD EPYC).", "r²SCAN stress of the undoped cell in VASP (32 atoms): 953 s on 16 vCPUs (AMD EPYC).", "r²SCAN bands of the doped cell in VASP (32 atoms): 776 s on 32 vCPUs (AMD EPYC).", "r²SCAN bands of the undoped cell in VASP (32 atoms): 478 s on 32 vCPUs (AMD EPYC).", "TASK bands of the doped cell in VASP (32 atoms): 830 s on 32 vCPUs (AMD EPYC).", "TASK bands of the undoped cell in VASP (32 atoms): 475 s on 32 vCPUs (Intel Xeon).", "LAK bands of the doped cell in VASP (32 atoms): 962 s on 32 vCPUs (AMD EPYC).", "LAK bands of the undoped cell in VASP (32 atoms): 502 s on 32 vCPUs (AMD EPYC).", "HSE06 bands of the doped cell in VASP (32 atoms): 4,819 s on 32 vCPUs (AMD EPYC).", "HSE06 bands of the undoped cell in VASP (32 atoms): 1,168 s on 32 vCPUs (AMD EPYC).", "HSE06 bands of the undoped cell with carriers in a uniform background in VASP (32 atoms): 1,867 s on 32 vCPUs (Intel Xeon)."]}